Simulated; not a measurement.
{"formula": "Au2Bi", "space_group": "I4/mmm", "property": "plasma frequency and Fermi velocity", "method": {"name": "r²SCAN", "program": "The DFT code and BoltzTraP2 26.3.1", "known_error": "In our tests on 28 metals, its plasma frequencies missed the measured ones by 13% in the median and were mostly too high, most of all in the magnets Fe and FeSn, at 1.7 and 2.6 times the measured."}, "notes": ["BoltzTraP2 interpolated the bands from 278 irreducible k-points. The sums over the Fermi surface are at 300 K, without spin–orbit coupling. The plasma frequency is Drude's, unscreened. All electrons are taken to have one mean free path λ, which isn't calculated. Correlations that make electrons heavier are left out."], "caution": "The crystal's structure or ground state is in some doubt; see the notes after the results.", "structure": {"cell": {"a": 3.607, "c": 9.982}, "sites": [["Au", "4e", 0, 0, 0.3162], ["Bi", "2a", 0, 0, 0]], "relaxed_in": "r²SCAN", "starting_structure": "a calculated one from the Alexandria database"}, "values": {"plasma_frequency_eV": 6.81, "rms_fermi_velocity_1e5_m_per_s": 10.7, "resistivity_times_mean_free_path_1e-16_ohm_m2": 11.8, "lowest_plasma_frequency_eV": 6.67, "highest_plasma_frequency_eV": 6.89, "resistivity_times_mean_free_path_along_best_axis_1e-16_ohm_m2": 11.5, "resistivity_times_mean_free_path_along_worst_axis_1e-16_ohm_m2": 12.4}, "ground_state": {"method": "r²SCAN", "program": "dft", "energy_above_hull_meV_per_atom": 123, "magnetic_order": "none"}, "notes_on_the_results": {"notes": ["The plasma frequency is 6.89 eV in the ab plane and 6.67 along c, with a root mean square of 6.81. On their own k-mesh, these sums have 0.34 states per eV and atom at the Fermi level.", "The resistivity times λ is 11.5 × 10⁻¹⁶ Ω m² in the ab plane and 12.4 along c, with a harmonic mean of 11.8.", "The remaining notes are on the crystal's structure and ground state.", "Another structure of this formula, a measured one (COD 9013900) in space group Fd-3m, lies 96 meV per atom below the crystal."]}, "run_times": {"this_property": ["r²SCAN single point with band energies, 3 runs (3 atoms, 800 k-points): from 13 s (bands at 108 k-points) to 18 s (bands at 320 k-points) on 4 vCPUs (Intel Xeon), summing to 49 s.", "BoltzTraP2, band interpolation and Boltzmann transport, 2 runs (3 atoms, 3 bands): 5 s (108 irreducible k-points) and 6 s (278 irreducible k-points) on 4 vCPUs (AMD EPYC).", "Together these used 4.0 vCPU-minutes."]}}